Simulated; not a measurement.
{"formula": "SnO2", "space_group": "P4_2/mnm", "property": "point defect", "of": {"defect": "Ba on Sn's site"}, "method": {"name": "HSE06 supercell at one k-point, with the atoms relaxed from where r²SCAN left them after a search in PBEsol, and corrected for its size, with r²SCAN's changes of energy in a larger supercell of 144 atoms", "program": "VASP 6.6.1, with our DFT code for the band gap and the permittivities, and pydefect 0.10.1 for the correction", "known_error": "This sort of defect wasn't checked systematically, but donors' levels deeper than 0.1 eV were 0.3 eV from measured ones on average, and anion vacancies' 0.5 eV; those tests had no larger supercell and no relaxation in the hybrid. This method failed a later check on impurities of many sorts, though it would have passed without the cases in Ge. It missed 11 of 52 measured levels, and we allowed at most a fifth. With each missed one put at a band edge, it was off by 17% of the gap on average, and a guess of mid-gap by 24%. That leaves out 54 more, which it hadn't settled or hadn't been run for. Of the 33 in hosts other than Ge it missed 2, and was off by 9%, against that guess's 24%."}, "notes": ["Charges from +4 to −2 were calculated, in a supercell of 72 atoms whose images lie 9.5 Å apart. There, at one mean-value k-point, away from Γ, VASP relaxed 37 defect structures with PBEsol, and then, with r²SCAN, the best at each charge that the defect held. A relaxation stops, often at its first step in the second functional, once it is predicted to gain under 4 meV more in the first or 8 meV in the second, and that gain is counted. One that runs out of steps may have up to 50 meV left. The size correction (after Kumagai and Oba) uses a static permittivity of 9.6 to 11.9 by axis.", "Each charge's spin was chosen at a k-point that splits degenerate levels, and in PBEsol unless another came close there, so a higher one may be the true one. Only the nearest neighbours are listed, so longer bonds may be left out.", "The remaining notes are on the crystal's structure and ground state.", "The gap of an oxide of Zn, Cd, In or tetravalent Sn in r²SCAN is often half the real one."], "caution": "Some of these results are doubtful; see the notes after them.", "values": {"host_band_gap_eV": 2.84, "stable_charges": [2, 1, 0, -1, -2], "transition_levels": [{"charges": "+2/+1", "above_valence_band_eV": 0.74, "below_conduction_band_eV": 2.1}, {"charges": "+1/0", "above_valence_band_eV": 0.76, "below_conduction_band_eV": 2.08}, {"charges": "0/-1", "above_valence_band_eV": 0.79, "below_conduction_band_eV": 2.05}, {"charges": "-1/-2", "above_valence_band_eV": 1.55, "below_conduction_band_eV": 1.29}], "capture_of_a_carrier": {"charge_before": -2, "captures": "hole", "zero_phonon_line_eV": 1.55, "relaxation_energy_eV": 0.65, "mean_phonon_energy_meV": 49, "huang_rhys_factor": 13.4, "classical_barrier_to_nonradiative_capture_eV": 0.31, "emission_peak_if_radiative_eV": 0.9, "emission_width_at_300_K_eV": 0.49}}, "structure": {"cell": {"a": 4.76, "c": 3.201}, "sites": [["Sn", "2a", 0, 0, 0], ["O", "4f", 0.3059, 0.3059, 0]], "relaxed_in": "r²SCAN", "starting_structure": "a measured one from the Crystallography Open Database"}, "ground_state": {"method": "r²SCAN", "program": "our DFT code", "energy_above_hull_meV_per_atom": 0, "magnetic_order": "none"}, "notes_on_the_results": {"notes": ["VASP then relaxed the perfect cell and eight of the defect's structures in HSE06, on the same lattice. The perfect cell's atoms hardly moved. The valence-band top is the perfect cell's highest level, moved by r²SCAN's step from its k-point to the true top, and the gap of 2.8 eV is HSE06's by our DFT code. These values leave out spin–orbit coupling, which hardly changes the ground state's gap.", "With r²SCAN, VASP also relaxed the states that are stable or nearly so in a larger supercell, of 144 atoms whose images lie 13.5 Å apart, and corrected them likewise. That changed their energies by −0.17 eV at +2, −0.15 eV at +1, −0.15 eV at 0, −0.09 eV at −1 and −0.05 eV at −2. HSE06 wasn't run in that cell, and its energies at those charges are given the same changes.", "As the Fermi level rises through the gap, the defect's charge goes from +2 to +1, then 0, then −1, then −2. (+2/+1) lies 0.74 eV above the valence-band top and 2.10 eV below the conduction-band bottom. (+1/0) lies 0.76 eV above the valence-band top and 2.08 eV below the conduction-band bottom. (0/−1) lies 0.79 eV above the valence-band top and 2.05 eV below the conduction-band bottom. (−1/−2) lies 1.55 eV above the valence-band top and 1.29 eV below the conduction-band bottom.", "Counting from the valence-band top, the study from r²SCAN's energies, in the same gap, has (+2/−1) at 0.74 eV; (−1/−2) at 1.88 eV. Not all of that study's levels are settled.", "At a charge of −2, it has 6 O at 2.38 to 2.55 Å, where Sn had 6 O at 2.06 Å, and lies 0.4 Å off the site. At a charge of −1, with one unpaired electron and 62% of the atoms' spin on one O, it has 6 O at 2.36 to 2.55 Å, where Sn had 6 O at 2.06 Å, and lies 0.5 Å off the site, and one O atom has moved 0.7 Å away from the defect's site. At a charge of 0, with two unpaired electrons and 57% of the atoms' spin on two O, it has 6 O at 2.31 to 2.48 Å, where Sn had 6 O at 2.06 Å, and lies 0.3 Å off the site. At a charge of +1, with one unpaired electron and 62% of the atoms' spin on one O, it has 6 O at 2.33 to 2.65 Å, where Sn had 6 O at 2.06 Å, and lies 0.7 Å off the site, and one O atom has moved 1.1 Å off its site, and two O have formed a bond of 1.46 Å. At a charge of +2, with two unpaired electrons and 83% of the atoms' spin on four O, it has 6 O at 2.34 to 2.74 Å, where Sn had 6 O at 2.06 Å, and lies 0.7 Å off the site, and one O atom has moved 1.5 Å off its site, and two O have formed a bond of 1.32 Å.", "At a charge of +4 it can rearrange, but the best such structure that was found misses being stable by 0.34 eV where it comes nearest: it has 6 O at 2.32 to 2.67 Å, where Sn had 6 O at 2.06 Å (of which 1 O is now 2.98 Å away), and lies 1.4 Å off the site, and 2 O atoms have moved 1.4 to 1.5 Å off their sites, and two O have formed a bond of 1.38 Å.", "The defect's own relaxation in HSE06 gained 2.57 eV at +4, 0.08 eV at +3, 0.10 eV at +2, 0.12 eV at +1, 0.15 eV at 0, 0.03 eV at −1 and 0.04 eV at −2.", "At a charge of −2 the defect can capture a hole from the valence-band top, which frees 1.55 eV. The atoms then move, by 3.0 amu^½ Å in mass-weighted distance, and give 0.65 eV to phonons, so the emission peaks at 0.90 eV. Of that relaxation, 0.23 eV is the correction for the cell's size, mostly for the ions' polarisation beyond it. The motion and its forces are only those within the cell. By the forces that set off that motion, the phonons' mean energy is 49 meV, and so the Huang–Rhys factor is 13. That makes the band 0.42 eV wide at half its height in the cold, and 0.49 eV at 300 K. The two states' parabolas cross 0.31 eV up, which is the classical barrier to capture without light. Any error in HSE06's gap passes into these energies. Stiff modes rule the phonons' mean energy, so the Huang–Rhys factor is a lower bound. In our one test, HSE06 put the emission of C in GaN 0.6 eV too low.", "At a charge of +2 at least one starting structure didn't settle, or rearranged the whole cell, and is left out.", "The charges +1 and 0 are stable by 0.02 eV at most, which is within this method's error, so they may not all be stable. HSE06 often makes so wide a gap too narrow, by a few tenths of an eV or, in the widest, by over 2 eV, so levels may lie further from one edge or both than is given, and one just inside the true gap may be missed.", "The functionals r²SCAN, HSE06 and DD-RSH-CAM agree that this defect can turn positive (a donor level) or negative (an acceptor level), but not on its charges: in r²SCAN it is stable at a charge of +2, −1 and −2; in HSE06 at +2, +1, 0, −1 and −2; in DD-RSH-CAM at +2, 0, −1 and −2. A level counts here however deep it is, and needn't dope the crystal. Further charges may be stable in r²SCAN and DD-RSH-CAM. Of the levels that can be compared, (0/−1) differs most: HSE06 and DD-RSH-CAM put it 28% and 47% of the way up their gaps, and differ by 19% of the gap. Levels that aren't settled in r²SCAN are left out of this comparison, and the functionals may differ more on those. These results aren't independent: each hybrid starts from r²SCAN's structures and spins and tries no other charge, and r²SCAN takes HSE06's band edges.", "Across a series of dopants on Sn's site in this crystal, r²SCAN, HSE06 and DD-RSH-CAM only partly agree on the trend of the levels that all three give as values. Among 12 dopants, 15 pairs of those levels have the same charges and lie at least 5% of the gap apart in some functional, and all three put 10 of these pairs in the same order. That leaves out any level that one of them doesn't settle, on which they may agree less. On whether a dopant can turn positive, negative, both or neither anywhere in the gap, they agree for 8 of the 12 whose stable charges all three give."]}, "run_times": {"this_property": ["Our DFT code, r²SCAN single point (6 atoms, 175 k-points): 2 s on 4 vCPUs (AMD EPYC).", "Our DFT code, HSE06 single point (6 atoms, 175 k-points): 9 s on 16 vCPUs (AMD EPYC).", "Our DFT code, r²SCAN single point with band energies (6 atoms, 250 k-points, bands at 4 k-points): 5 s on 4 vCPUs (AMD EPYC).", "Our DFT code, r²SCAN DFPT Γ-point phonons, permittivity and Born charges with their ground state (6 atoms, 192 k-points, further k-points of its own for the field's response): 4 s on one H100 GPU.", "pydefect, finite-size charge corrections, 63 runs: 2 to 9 s each on 4 vCPUs, summing to 2.8 min.", "Its runs, timed or not, include those on the perfect crystal, and the semilocal search for the defect's structures."]}}